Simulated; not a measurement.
{"formula": "BaSrNb2O6", "space_group": "P4/mmm", "property": "band gap", "method": {"name": "HSE06, without phonons or spin–orbit coupling", "program": "dft", "known_error": "In our tests HSE06 closed several narrow gaps, of up to 0.3 eV, and an optical one of 0.75 eV. A zero can also be false where the real crystal has a lower symmetry."}, "notes": ["The calculation keeps the crystal's symmetry, so it could miss a gap that needs orbitals or charges to order, or atoms to pair."], "values": {"band_gap_eV": 0.0}, "structure": {"cell": {"a": 4.07, "c": 8.127}, "sites": [["Ba", "1a", 0, 0, 0], ["Sr", "1b", 0, 0, 0.5], ["Nb", "2h", 0.5, 0.5, 0.2535], ["O", "1c", 0.5, 0.5, 0], ["O", "1d", 0.5, 0.5, 0.5], ["O", "4i", 0, 0.5, 0.2569]], "relaxed_in": "r²SCAN", "starting_structure": "a calculated one, made by putting other elements into a structure from the Materials Project or the Crystallography Open Database and relaxing it with the learned potential PET-OMat"}, "ground_state": {"method": "r²SCAN", "program": "dft", "energy_above_hull_meV_per_atom": 1, "band_gap_eV": 0.0, "magnetic_order": "none"}, "run_times": {"this_property": ["HSE06 single point with band energies (10 atoms, 128 k-points, bands at 2 k-points): 29 s on 16 vCPUs (AMD EPYC).", "HSE06 single point (10 atoms, 128 k-points): 17 s on 16 vCPUs (AMD EPYC).", "Together these used 12 vCPU-minutes."]}}